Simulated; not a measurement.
{"formula": "InCrTe2", "space_group": "P-3m1", "property": "magnetic moments under pressure", "method": {"name": "r²SCAN+rVV10, from cells of slightly less and more volume with the shape and atoms relaxed, at 0 K", "program": "dft", "known_error": "In our tests of r²SCAN on three strongly magnetic metals, the net moment's fall with pressure was within 12% of the measured one in two of them, but three times too small in YFe₂, and in 29 crystals whose d ln m/d ln V was 1 or more, another meta-GGA found no magnetic order in half, and typically differed by a factor of two in the rest."}, "notes": ["The values leave out spin–orbit coupling.", "The remaining notes are on the crystal's structure and ground state.", "r²SCAN+rVV10 can give a metal moments that are too large, or that the real one lacks, and can choose the wrong order.", "r²SCAN puts the magnetic metals Cr, Fe and Co too low in energy beside many of their compounds, so this crystal's energy above the hull may be too high."], "values": {"log_moment_slope_with_log_volume": 0.13, "hydrostatic_bulk_modulus_GPa": 41.6}, "structure": {"cell": {"a": 4.086, "c": 7.61}, "sites": [["In", "1a", 0, 0, 0], ["Cr", "1b", 0, 0, 0.5], ["Te", "2d", "1/3", "2/3", 0.3061]], "relaxed_in": "r²SCAN+rVV10", "starting_structure": "a guess, made by putting other elements into another crystal's structure, and relaxing or resizing it with learned potentials"}, "ground_state": {"method": "r²SCAN+rVV10", "program": "dft", "energy_above_hull_meV_per_atom": 63, "magnetic_order": "antiferromagnetic"}, "notes_on_the_results": {"notes": ["With 2% less and more volume (steps of 0.02 in ln V), and the shape and atoms relaxed, in the same magnetic order, the pressure changes by +0.83 and −0.83 GPa, which is a bulk modulus of 41.6 GPa. Each 1% of volume changes a by 0.26% and c by 0.48%.", "The integral of the spin density's size, which is 1.05 μB per atom, changes by −0.13% when squeezed and by +0.40% when stretched, so d ln m/d ln V is 0.13."]}, "run_times": {"this_property": ["r²SCAN+rVV10 relaxation in a fixed cell, 7 runs (8 atoms, 576 k-points, spin-polarised): from 11 s to 21 s (both of those: 3 steps) on 16 vCPUs (AMD EPYC), summing to 2.0 min."]}}